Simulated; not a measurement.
{"material": "amorphous Ta₁O₂.₁₄N₀.₂₄ on SiGe₃", "family": "amorphous insulators on silicon, germanium and other cubic channels", "design": {"channel": "SiGe3", "host": "Ta", "guest": null, "share": 0.2, "nitrogen": 0.1}, "what": "one periodic stack of amorphous Ta₁O₂.₁₄N₀.₂₄ and SiGe₃(001), with two interfaces", "formula": "Ta36Ge64N10O91Si24", "method": "A stack is periodic, with two abrupt interfaces on SiGe₃(001), and has no native oxide, interlayer, hydrogen or fixed charge. The insulator has just enough extra anions to take the electrons of the faces' cut bonds. The channel is an unstrained, ordered cell of eight atoms, and not a random alloy. The insulator was melted and quenched between the faces by the learned potential PET-MAD, with every mass set to 25 u, under restraints that keep the channel whole, its back bonds free of anions, the anions apart and the film unpolarised. Then r²SCAN relaxed it for up to about eight steps at one k-point, with the channel's inner planes held, and lined up the two sides by the potentials at their atoms. The insulator's edges are medians over 6 cells of the glass alone, which PET-MAD quenched and r²SCAN relaxed. They are from PBE0 with 1/ε∞ of exact exchange, in one snapshot of PET-MAD's zero-point and 300 K vibrations. The channel's edges are HSE06's at r²SCAN's lattice, with the valence edge raised as spin–orbit coupling raises r²SCAN's. The code is our DFT code, but for the channel's lattice and spin–orbit shift and the glass's ε∞, which are VASP's.", "check_against_measurements": {"summary": "This method failed its check, against internal photoemission from one group on 12 channels and photoemission from seven groups on silicon. Between channels, a change in the insulator's conduction edge over the channel's valence edge was 0.68 eV off (root mean square), where 0.5 was allowed and predicting no change gives 0.70. A change of insulator was 0.69 eV off for electrons, against 0.64, and 0.87 for holes, against 0.92. Without silica, both were about twice as far off as predicting no change. Against internal photoemission, the conduction edges of insulators other than silica lay 0.5 eV too low on silicon, on average, and 0.5 eV too high on germanium. Barriers for holes were 0.7 eV too high on average, and Al₂O₃'s and HfO₂'s on silicon 0.9 to 2.3 eV too high. Nine of the alloy channels weren't compared, SiGe among them. The channel's gap, which the barrier for electrons subtracts, is unchecked, as are the density, the permittivity and the bonds.", "properties": {}}, "caveats": ["The potential feels no long-range field, and it sets where the ions near the interface end up, and so the interface's dipole. Melting eight pairs again in r²SCAN moved their mean barriers by up to 0.7 eV, and the standard errors leave that out.", "A stack has a gap if r²SCAN gives it over 0.3 eV at its one k-point. The others are averaged in, and the mean is unsound if they are the majority.", "By our own rule, a cell is partly crystallised if its cations' strongest Bragg peak is over half a perfect crystal's. Glassy ones have 0.15 to 0.4 of it, and some lie between.", "The hybrid's gaps of these glasses can miss those of real films by about 2 eV either way. Silica's is 9.9 eV against a measured 8.9 (Afanas'ev and Stesmans, 2000)."], "this_stack": {"electron_barrier_ev": 1.168, "hole_barrier_ev": 2.796, "r2scan_gap_at_one_k_point_ev": 1.155}, "mean_of_all_stacks": {"electron_barrier_ev": 0.939, "hole_barrier_ev": 3.028, "percent_with_a_gap": 100.0}, "partly_crystallised": false, "strongest_bragg_peak_of_the_cations": 0.338, "mean_atom_of_the_channel_faces": {"bonds_to_insulator_anions": 2.062, "bonds_to_insulator_cations": 0.062, "bonds_along_the_face": 0.0, "share_with_under_four_bonds": 0.0}, "largest_force_left_ev_angstrom": 0.284, "quench_ps": 13.8, "structure_from_learned_potential": {"lattice_angstrom": [[11.229, 0.0, 0.0], [0.0, 11.229, 0.0], [0.0, 0.0, 33.06]], "sites_fractional": [["Ge", 0.0122, 0.0346, 0.4196], ["Ge", 0.2191, 0.2461, 0.4325], ["Ge", 0.9904, 0.4852, 0.4194], ["Ge", 0.2891, 0.8086, 0.4245], ["Ge", 0.5267, 0.9895, 0.4205], ["Ge", 0.7721, 0.284, 0.431], ["Ge", 0.4737, 0.5378, 0.4243], ["Ge", 0.7085, 0.7188, 0.4219], ["Ge", 0.3815, 0.1357, 0.3894], ["Ge", 0.3619, 0.6493, 0.3765], ["Ge", 0.8658, 0.1414, 0.3807], ["Ge", 0.8682, 0.6244, 0.3821], ["Si", 0.1307, 0.3762, 0.38], ["Si", 0.1319, 0.892, 0.3824], ["Si", 0.6146, 0.3891, 0.3891], ["Si", 0.6337, 0.8699, 0.3749], ["Si", 0.2568, 0.0097, 0.3417], ["Si", 0.2502, 0.5031, 0.3397], ["Si", 0.7545, 0.0034, 0.3392], ["Si", 0.7436, 0.4968, 0.3419], ["Ge", 0.003, 0.2549, 0.3388], ["Ge", 0.004, 0.7558, 0.3425], ["Ge", 0.5039, 0.2578, 0.3436], ["Ge", 0.5027, 0.7532, 0.3359], ["Ge", 0.1264, 0.1236, 0.2972], ["Ge", 0.3736, 0.3764, 0.2972], ["Ge", 0.1264, 0.6236, 0.2972], ["Ge", 0.3736, 0.8764, 0.2972], ["Ge", 0.6264, 0.1236, 0.2972], ["Ge", 0.8736, 0.3764, 0.2972], ["Ge", 0.6264, 0.6236, 0.2972], ["Ge", 0.8736, 0.8764, 0.2972], ["Ge", 0.0014, 0.9986, 0.2538], ["Ge", 0.2486, 0.2514, 0.2538], ["Ge", 0.0014, 0.4986, 0.2538], ["Ge", 0.2486, 0.7514, 0.2538], ["Ge", 0.5014, 0.9986, 0.2538], ["Ge", 0.7486, 0.2514, 0.2538], ["Ge", 0.5014, 0.4986, 0.2538], ["Ge", 0.7486, 0.7514, 0.2538], ["Ge", 0.3736, 0.1236, 0.2113], ["Ge", 0.3736, 0.6236, 0.2113], ["Ge", 0.8736, 0.1236, 0.2113], ["Ge", 0.8736, 0.6236, 0.2113], ["Si", 0.1264, 0.3764, 0.2113], ["Si", 0.1264, 0.8764, 0.2113], ["Si", 0.6264, 0.3764, 0.2113], ["Si", 0.6264, 0.8764, 0.2113], ["Si", 0.2486, 0.9986, 0.1698], ["Si", 0.2486, 0.4986, 0.1698], ["Si", 0.7486, 0.9986, 0.1698], ["Si", 0.7486, 0.4986, 0.1698], ["Ge", 0.0014, 0.2514, 0.1698], ["Ge", 0.0014, 0.7514, 0.1698], ["Ge", 0.5014, 0.2514, 0.1698], ["Ge", 0.5014, 0.7514, 0.1698], ["Ge", 0.1264, 0.1236, 0.1274], ["Ge", 0.3736, 0.3764, 0.1274], ["Ge", 0.1264, 0.6236, 0.1274], ["Ge", 0.3736, 0.8764, 0.1274], ["Ge", 0.6264, 0.1236, 0.1274], ["Ge", 0.8736, 0.3764, 0.1274], ["Ge", 0.6264, 0.6236, 0.1274], ["Ge", 0.8736, 0.8764, 0.1274], ["Ge", 0.9997, 0.0006, 0.082], ["Ge", 0.2563, 0.2443, 0.0851], ["Ge", 0.0058, 0.4945, 0.085], ["Ge", 0.2484, 0.7556, 0.0818], ["Ge", 0.5001, 0.0018, 0.0798], ["Ge", 0.7506, 0.2489, 0.0813], ["Ge", 0.5049, 0.4947, 0.0837], ["Ge", 0.7486, 0.7535, 0.0859], ["Ge", 0.3665, 0.1258, 0.035], ["Ge", 0.3742, 0.6191, 0.0423], ["Ge", 0.8745, 0.1231, 0.0361], ["Ge", 0.8726, 0.6205, 0.0479], ["Si", 0.1372, 0.3711, 0.0454], ["Si", 0.1267, 0.8831, 0.038], ["Si", 0.6362, 0.3801, 0.0389], ["Si", 0.6377, 0.8773, 0.0401], ["Si", 0.2308, 0.0073, 0.9902], ["Si", 0.2635, 0.4799, 0.0017], ["Si", 0.7847, 0.9628, 0.9957], ["Si", 0.7568, 0.516, 1.0], ["Ge", 0.0297, 0.2442, 0.9985], ["Ge", 0.9858, 0.7504, 0.0048], ["Ge", 0.4823, 0.2835, 0.9973], ["Ge", 0.5449, 0.7079, 0.0069], ["O", 0.4825, 0.5354, 0.913], ["O", 0.3606, 0.3135, 0.5599], ["N", 0.7171, 0.5756, 0.6737], ["O", 0.5105, 0.3199, 0.868], ["Ta", 0.1437, 0.4453, 0.8454], ["O", 0.1721, 0.9476, 0.5484], ["O", 0.7633, 0.7779, 0.4685], ["N", 0.0396, 0.3184, 0.9487], ["O", 0.2841, 0.265, 0.9201], ["O", 0.151, 0.6034, 0.8171], ["Ta", 0.336, 0.9542, 0.7593], ["O", 0.0944, 0.6854, 0.5312], ["O", 0.4907, 0.7131, 0.8417], ["O", 0.3302, 0.1757, 0.6315], ["Ta", 0.0171, 0.4978, 0.944], ["O", 0.0793, 0.5474, 0.4579], ["Ta", 0.3588, 0.308, 0.7657], ["O", 0.9313, 0.4699, 0.652], ["Ta", 0.1384, 0.1885, 0.9164], ["O", 0.4157, 0.8944, 0.4402], ["O", 0.6765, 0.7146, 0.8978], ["O", 0.0407, 0.5126, 0.8894], ["Ta", 0.8143, 0.4513, 0.7004], ["O", 0.5997, 0.6026, 0.6085], ["N", 0.2737, 0.0024, 0.9368], ["Ta", 0.7443, 0.1908, 0.6527], ["O", 0.9512, 0.8625, 0.6028], ["Ta", 0.5242, 0.6964, 0.8993], ["O", 0.7578, 0.0017, 0.9487], ["O", 0.5956, 0.6268, 0.4429], ["O", 0.8869, 0.8647, 0.9879], ["O", 0.8028, 0.7886, 0.6675], ["Ta", 0.4328, 0.9256, 0.9541], ["O", 0.8592, 0.1147, 0.5523], ["N", 0.0472, 0.8224, 0.6917], ["O", 0.9695, 0.103, 0.9077], ["O", 0.2179, 0.3121, 0.4825], ["O", 0.7081, 0.1498, 0.8794], ["O", 0.5247, 0.3079, 0.7351], ["O", 0.9918, 0.4277, 0.7238], ["N", 0.2404, 0.7623, 0.4722], ["Ta", 0.9275, 0.4184, 0.5916], ["Ta", 0.2539, 0.1174, 0.679], ["O", 0.2226, 0.077, 0.7783], ["O", 0.4725, 0.0538, 0.7453], ["Ta", 0.3035, 0.9733, 0.8759], ["O", 0.5899, 0.1624, 0.6308], ["O", 0.7971, 0.2961, 0.6043], ["O", 0.6948, 0.1311, 0.7061], ["O", 0.2665, 0.5171, 0.5337], ["Ta", 0.8662, 0.8515, 0.806], ["O", 0.4424, 0.0906, 0.8772], ["Ta", 0.8476, 0.3228, 0.8015], ["O", 0.5943, 0.0057, 0.8221], ["O", 0.4672, 0.8284, 0.7608], ["O", 0.7006, 0.2004, 0.794], ["O", 0.7486, 0.2308, 0.4816], ["Ta", 0.7667, 0.244, 0.539], ["O", 0.2878, 0.4487, 0.8735], ["O", 0.2064, 0.8288, 0.8632], ["O", 0.4455, 0.8642, 0.8971], ["O", 0.274, 0.7015, 0.6792], ["O", 0.5221, 0.2829, 0.9456], ["O", 0.9148, 0.8839, 0.5314], ["Ta", 0.573, 0.4897, 0.6521], ["Ta", 0.2399, 0.0691, 0.5809], ["Ta", 0.8978, 0.7847, 0.7116], ["Ta", 0.4785, 0.2255, 0.5916], ["O", 0.537, 0.03, 0.9728], ["O", 0.0926, 0.289, 0.868], ["O", 0.1145, 0.1322, 0.4435], ["Ta", 0.4206, 0.3769, 0.9099], ["O", 0.102, 0.1797, 0.6878], ["O", 0.3517, 0.4688, 0.7509], ["O", 0.182, 0.006, 0.6324], ["O", 0.7009, 0.7986, 0.804], ["O", 0.1615, 0.1962, 0.56], ["Ta", 0.1272, 0.7831, 0.8156], ["N", 0.959, 0.7121, 0.797], ["O", 0.3735, 0.4043, 0.9814], ["O", 0.3377, 0.8885, 0.9993], ["N", 0.2808, 0.9591, 0.7009], ["O", 0.603, 0.234, 0.5527], ["O", 0.3756, 0.9388, 0.8202], ["Ta", 0.1308, 0.1732, 0.8158], ["Ta", 0.0414, 0.3371, 0.6751], ["Ta", 0.5964, 0.1696, 0.7498], ["O", 0.6771, 0.3598, 0.6739], ["O", 0.5032, 0.3756, 0.6175], ["O", 0.652, 0.9992, 0.4554], ["Ta", 0.8201, 0.9491, 0.5806], ["O", 0.221, 0.8223, 0.7722], ["O", 0.3995, 0.0764, 0.5672], ["O", 0.0678, 0.424, 0.5597], ["O", 0.7165, 0.8222, 0.5967], ["O", 0.0021, 0.6643, 0.9605], ["O", 0.8883, 0.6187, 0.7272], ["Ta", 0.0663, 0.8199, 0.5607], ["O", 0.1622, 0.7829, 0.6086], ["O", 0.4641, 0.2146, 0.8006], ["O", 0.3505, 0.5311, 0.4582], ["O", 0.9667, 0.1869, 0.8041], ["O", 0.4426, 0.5373, 0.6818], ["O", 0.4968, 0.7584, 0.9578], ["N", 0.2203, 0.3188, 0.8021], ["O", 0.8332, 0.9225, 0.8605], ["O", 0.7012, 0.9612, 0.536], ["Ta", 0.7477, 0.6737, 0.6235], ["O", 0.8471, 0.3899, 0.5394], ["Ta", 0.2155, 0.3582, 0.5373], ["O", 0.8521, 0.4748, 0.9658], ["Ta", 0.2804, 0.5473, 0.7041], ["O", 0.0261, 0.9221, 0.8149], ["O", 0.7879, 0.365, 0.8473], ["O", 0.194, 0.4322, 0.6762], ["Ta", 0.0139, 0.558, 0.7685], ["O", 0.8752, 0.2744, 0.6849], ["O", 0.7757, 0.4097, 0.7549], ["N", 0.9916, 0.4336, 0.8056], ["O", 0.8914, 0.3828, 0.4427], ["O", 0.653, 0.6077, 0.9852], ["Ta", 0.2101, 0.6084, 0.4873], ["Ta", 0.5388, 0.8459, 0.8108], ["O", 0.8568, 0.5842, 0.5931], ["Ta", 0.1867, 0.8386, 0.6631], ["O", 0.1789, 0.5213, 0.965], ["Ta", 0.8215, 0.0433, 0.8985], ["N", 0.1827, 0.0873, 0.8638], ["O", 0.8514, 0.9021, 0.7507], ["O", 0.3107, 0.2273, 0.7188], ["O", 0.0314, 0.3016, 0.6203], ["O", 0.9146, 0.9917, 0.4589], ["Ta", 0.5616, 0.1603, 0.8476], ["O", 0.1547, 0.594, 0.739], ["Ta", 0.7805, 0.9329, 0.487], ["O", 0.8091, 0.0547, 0.628], ["O", 0.1285, 0.1226, 0.9767]]}, "structure_after_r2scan": {"lattice_angstrom": [[11.229, 0.0, 0.0], [0.0, 11.229, 0.0], [0.0, 0.0, 33.06]], "sites_fractional": [["Ge", 0.004, 0.027, 0.4224], ["Ge", 0.2111, 0.2385, 0.4306], ["Ge", 0.9905, 0.4786, 0.4174], ["Ge", 0.2852, 0.7958, 0.4291], ["Ge", 0.5166, 0.9849, 0.4241], ["Ge", 0.7671, 0.2931, 0.4222], ["Ge", 0.4951, 0.5349, 0.4178], ["Ge", 0.7143, 0.7258, 0.4243], ["Ge", 0.3803, 0.1342, 0.3914], ["Ge", 0.3625, 0.6485, 0.3772], ["Ge", 0.8648, 0.1348, 0.3809], ["Ge", 0.8712, 0.6282, 0.3842], ["Si", 0.1278, 0.3707, 0.3782], ["Si", 0.1307, 0.8871, 0.3865], ["Si", 0.6199, 0.3918, 0.3818], ["Si", 0.6303, 0.8723, 0.3779], ["Si", 0.2542, 0.0061, 0.3433], ["Si", 0.2508, 0.5016, 0.3394], ["Si", 0.7511, 0.0006, 0.3392], ["Si", 0.7505, 0.5042, 0.3398], ["Ge", 0.9998, 0.2496, 0.3379], ["Ge", 0.0058, 0.7562, 0.3429], ["Ge", 0.5011, 0.2536, 0.3423], ["Ge", 0.5032, 0.7548, 0.3365], ["Ge", 0.1264, 0.1236, 0.2972], ["Ge", 0.3736, 0.3764, 0.2972], ["Ge", 0.1264, 0.6236, 0.2972], ["Ge", 0.3736, 0.8764, 0.2972], ["Ge", 0.6264, 0.1236, 0.2972], ["Ge", 0.8736, 0.3764, 0.2972], ["Ge", 0.6264, 0.6236, 0.2972], ["Ge", 0.8736, 0.8764, 0.2972], ["Ge", 0.0014, 0.9986, 0.2538], ["Ge", 0.2486, 0.2514, 0.2538], ["Ge", 0.0014, 0.4986, 0.2538], ["Ge", 0.2486, 0.7514, 0.2538], ["Ge", 0.5014, 0.9986, 0.2538], ["Ge", 0.7486, 0.2514, 0.2538], ["Ge", 0.5014, 0.4986, 0.2538], ["Ge", 0.7486, 0.7514, 0.2538], ["Ge", 0.3736, 0.1236, 0.2113], ["Ge", 0.3736, 0.6236, 0.2113], ["Ge", 0.8736, 0.1236, 0.2113], ["Ge", 0.8736, 0.6236, 0.2113], ["Si", 0.1264, 0.3764, 0.2113], ["Si", 0.1264, 0.8764, 0.2113], ["Si", 0.6264, 0.3764, 0.2113], ["Si", 0.6264, 0.8764, 0.2113], ["Si", 0.2486, 0.9986, 0.1698], ["Si", 0.2486, 0.4986, 0.1698], ["Si", 0.7486, 0.9986, 0.1698], ["Si", 0.7486, 0.4986, 0.1698], ["Ge", 0.0014, 0.2514, 0.1698], ["Ge", 0.0014, 0.7514, 0.1698], ["Ge", 0.5014, 0.2514, 0.1698], ["Ge", 0.5014, 0.7514, 0.1698], ["Ge", 0.1264, 0.1236, 0.1274], ["Ge", 0.3736, 0.3764, 0.1274], ["Ge", 0.1264, 0.6236, 0.1274], ["Ge", 0.3736, 0.8764, 0.1274], ["Ge", 0.6264, 0.1236, 0.1274], ["Ge", 0.8736, 0.3764, 0.1274], ["Ge", 0.6264, 0.6236, 0.1274], ["Ge", 0.8736, 0.8764, 0.1274], ["Ge", 0.0, 0.9977, 0.0821], ["Ge", 0.2576, 0.2414, 0.0853], ["Ge", 0.0059, 0.4928, 0.0862], ["Ge", 0.2498, 0.753, 0.0824], ["Ge", 0.4994, 0.9999, 0.0802], ["Ge", 0.7509, 0.2457, 0.082], ["Ge", 0.5036, 0.4933, 0.0839], ["Ge", 0.7494, 0.7517, 0.0866], ["Ge", 0.3637, 0.1188, 0.0347], ["Ge", 0.3698, 0.6142, 0.0416], ["Ge", 0.871, 0.1172, 0.0362], ["Ge", 0.8707, 0.6148, 0.0489], ["Si", 0.1322, 0.3655, 0.0468], ["Si", 0.1236, 0.8742, 0.0386], ["Si", 0.6315, 0.3727, 0.0397], ["Si", 0.6341, 0.8715, 0.0406], ["Si", 0.227, 0.9971, 0.9915], ["Si", 0.2574, 0.4705, 0.003], ["Si", 0.7823, 0.954, 0.9975], ["Si", 0.753, 0.508, 0.0027], ["Ge", 0.0267, 0.2357, 0.0001], ["Ge", 0.9832, 0.7416, 0.0052], ["Ge", 0.4777, 0.2757, 0.9986], ["Ge", 0.5432, 0.701, 0.008], ["O", 0.4652, 0.5195, 0.9146], ["O", 0.3306, 0.2993, 0.5639], ["N", 0.7031, 0.5488, 0.6746], ["O", 0.4982, 0.3023, 0.8677], ["Ta", 0.1286, 0.4258, 0.8462], ["O", 0.1462, 0.9159, 0.5541], ["O", 0.7594, 0.7904, 0.4709], ["N", 0.0349, 0.3052, 0.9497], ["O", 0.2739, 0.2479, 0.9207], ["O", 0.1279, 0.5847, 0.8183], ["Ta", 0.3184, 0.9342, 0.76], ["O", 0.0495, 0.6741, 0.5341], ["O", 0.4727, 0.6932, 0.8433], ["O", 0.3109, 0.1523, 0.6315], ["Ta", 0.0102, 0.4845, 0.9452], ["O", 0.0944, 0.5245, 0.4547], ["Ta", 0.3437, 0.2855, 0.7656], ["O", 0.9165, 0.4426, 0.6529], ["Ta", 0.129, 0.1684, 0.9178], ["O", 0.4086, 0.8871, 0.4443], ["O", 0.6653, 0.6885, 0.897], ["O", 0.0293, 0.4948, 0.8903], ["Ta", 0.7998, 0.4217, 0.7001], ["O", 0.59, 0.5739, 0.6097], ["N", 0.2621, 0.9877, 0.9376], ["Ta", 0.7268, 0.1689, 0.6503], ["O", 0.8743, 0.7681, 0.602], ["Ta", 0.5126, 0.6779, 0.9004], ["O", 0.749, 0.9911, 0.9508], ["O", 0.6041, 0.6253, 0.4426], ["O", 0.8847, 0.857, 0.9889], ["O", 0.7835, 0.7624, 0.6752], ["Ta", 0.4269, 0.9125, 0.9547], ["O", 0.8002, 0.1046, 0.5264], ["N", 0.0269, 0.8009, 0.6987], ["O", 0.9597, 0.0882, 0.909], ["O", 0.2132, 0.3057, 0.481], ["O", 0.6944, 0.1307, 0.8796], ["O", 0.509, 0.2815, 0.7337], ["O", 0.9775, 0.3979, 0.7243], ["N", 0.2561, 0.7209, 0.4752], ["Ta", 0.9035, 0.3904, 0.5906], ["Ta", 0.2347, 0.0942, 0.6788], ["O", 0.2068, 0.0562, 0.7807], ["O", 0.4555, 0.0315, 0.746], ["Ta", 0.2905, 0.9529, 0.8769], ["O", 0.5732, 0.1395, 0.6274], ["O", 0.7831, 0.2689, 0.6046], ["O", 0.6758, 0.1066, 0.7037], ["O", 0.2462, 0.4989, 0.5319], ["Ta", 0.8457, 0.8317, 0.8085], ["O", 0.4303, 0.0721, 0.8777], ["Ta", 0.831, 0.2985, 0.8022], ["O", 0.579, 0.9854, 0.8222], ["O", 0.4476, 0.8069, 0.762], ["O", 0.6855, 0.1785, 0.7936], ["O", 0.6968, 0.2611, 0.4698], ["Ta", 0.7219, 0.2448, 0.5252], ["O", 0.273, 0.4306, 0.8735], ["O", 0.1941, 0.8095, 0.8642], ["O", 0.4349, 0.848, 0.8978], ["O", 0.2515, 0.6803, 0.681], ["O", 0.5121, 0.2722, 0.9464], ["O", 0.8896, 0.8916, 0.5419], ["Ta", 0.5564, 0.4671, 0.6518], ["Ta", 0.2162, 0.0442, 0.5805], ["Ta", 0.8786, 0.7603, 0.7194], ["Ta", 0.4538, 0.2054, 0.5912], ["O", 0.5279, 0.0193, 0.9734], ["O", 0.0805, 0.2696, 0.8686], ["O", 0.1092, 0.1259, 0.4445], ["Ta", 0.4091, 0.3588, 0.9096], ["O", 0.0827, 0.1541, 0.6879], ["O", 0.3391, 0.445, 0.7506], ["O", 0.1638, 0.981, 0.6341], ["O", 0.6827, 0.775, 0.8062], ["O", 0.141, 0.1697, 0.556], ["Ta", 0.1101, 0.7626, 0.8173], ["N", 0.9381, 0.6955, 0.7924], ["O", 0.364, 0.39, 0.9837], ["O", 0.3341, 0.8756, 0.0002], ["N", 0.2596, 0.9381, 0.7032], ["O", 0.5691, 0.2286, 0.5496], ["O", 0.3611, 0.9199, 0.8215], ["Ta", 0.1153, 0.1553, 0.8174], ["Ta", 0.0278, 0.3128, 0.6744], ["Ta", 0.582, 0.1447, 0.7487], ["O", 0.6621, 0.3336, 0.6721], ["O", 0.478, 0.3496, 0.6204], ["O", 0.6379, 0.0062, 0.4612], ["Ta", 0.7648, 0.8995, 0.5864], ["O", 0.2037, 0.8032, 0.7746], ["O", 0.3755, 0.0577, 0.5661], ["O", 0.0454, 0.4, 0.5576], ["O", 0.6549, 0.7952, 0.6098], ["O", 0.9962, 0.6523, 0.9612], ["O", 0.8713, 0.588, 0.7276], ["Ta", 0.0244, 0.7929, 0.566], ["O", 0.1105, 0.7582, 0.6159], ["O", 0.4507, 0.1951, 0.8008], ["O", 0.3816, 0.4908, 0.4539], ["O", 0.9503, 0.1651, 0.806], ["O", 0.4272, 0.5205, 0.6818], ["O", 0.4937, 0.7466, 0.9582], ["N", 0.2052, 0.2991, 0.8023], ["O", 0.8145, 0.9042, 0.8635], ["O", 0.6674, 0.9217, 0.5411], ["Ta", 0.7391, 0.6518, 0.6276], ["O", 0.8237, 0.3686, 0.5379], ["Ta", 0.191, 0.3364, 0.5369], ["O", 0.8481, 0.4615, 0.9691], ["Ta", 0.2662, 0.5239, 0.7038], ["O", 0.0077, 0.898, 0.8197], ["O", 0.7712, 0.3437, 0.8476], ["O", 0.1797, 0.4084, 0.6762], ["Ta", 0.9972, 0.5334, 0.7678], ["O", 0.8595, 0.2462, 0.6839], ["O", 0.7611, 0.3825, 0.7547], ["N", 0.974, 0.4129, 0.8063], ["O", 0.8897, 0.3769, 0.441], ["O", 0.6516, 0.6012, 0.987], ["Ta", 0.2428, 0.5594, 0.4789], ["Ta", 0.5202, 0.8246, 0.8118], ["O", 0.8295, 0.5443, 0.5942], ["Ta", 0.1608, 0.8162, 0.6669], ["O", 0.1721, 0.5085, 0.9658], ["Ta", 0.8105, 0.0289, 0.8999], ["N", 0.1726, 0.0702, 0.8653], ["O", 0.8312, 0.8897, 0.7552], ["O", 0.2911, 0.2021, 0.7198], ["O", 0.0181, 0.2793, 0.6196], ["O", 0.907, 0.9864, 0.4623], ["Ta", 0.5489, 0.1403, 0.8473], ["O", 0.1413, 0.565, 0.7404], ["Ta", 0.7679, 0.9457, 0.4926], ["O", 0.7881, 0.027, 0.624], ["O", 0.1228, 0.1109, 0.9785]]}, "definitions": "The barrier for holes is the channel's valence edge less the insulator's, and that for electrons is the insulator's conduction edge less the channel's. By our own rule, the glass's valence edge passes over one filled level for every 20 anions, which in oxides usually puts it 0.2 to 0.7 eV under the highest, and with nitrogen can put it further. Its conduction edge passes over up to as many empty levels that are spread over fewer than ten atoms.", "run_times": ["r²SCAN and HSE06 on the channel's crystal in our DFT code (8 atoms): 227 s on 16 vCPUs (AMD EPYC).", "melt, quench and vibrations of the glass with PET-MAD, 6 runs (98 atoms): 808 to 2,066 s each on 4 vCPUs (AMD EPYC, Intel Xeon).", "r²SCAN relaxation of the glass in our DFT code, 6 runs (98 atoms): 106 to 384 s each on 16 vCPUs (AMD EPYC).", "levels of the glass in our DFT code, once with HSE06 and twice with dielectric-dependent PBE0, 6 runs (98 atoms): 179 to 394 s each on 16 vCPUs (AMD EPYC).", "melt and quench of the insulator on the channel with PET-MAD, 10 runs (225 atoms): 708 to 1,067 s each on 16 vCPUs (AMD EPYC, Intel Xeon).", "r²SCAN relaxation of the stack in our DFT code, 10 runs (225 atoms): 377 to 1,140 s each on 16 vCPUs (Intel Xeon)."]}